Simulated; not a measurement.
{"formula": "ScSeS", "space_group": "P-1", "property": "band gap", "method": {"name": "HSE06, without phonons or spin–orbit coupling, but for the values that name the coupling", "program": "dft", "known_error": "In our tests on 150 semiconductors to which it gave 1 to 4 eV, HSE06 missed the measured gap by 0.3 eV on average, and was up to about 1 eV too narrow in ionic ones."}, "notes": ["HSE06's band edges were sought on its k-mesh, at points where the ground state's bands lie at or near their edges, and where its own levels pointed to a narrower gap. So a place that symmetry doesn't fix is usually taken from those bands, and is only rough.", "Coordinates of k are in the reciprocal axes of the conventional cell."], "structure": {"cell": {"a": 3.892, "b": 5.166, "c": 6.981, "alpha": 70.28, "beta": 77.33, "gamma": 87.69}, "sites": [["Sc", "2i", 0.2078, 0.1741, 0.1787], ["Se", "2i", 0.3939, 0.7741, 0.5253], ["S", "2i", 0.2039, 0.7188, 0.0767]], "relaxed_in": "r²SCAN", "starting_structure": "a calculated one from the Alexandria database"}, "values": {"band_gap_eV": 1.94, "gap_type": "indirect", "valence_top_at": "near k = (0.18, 0.47, 0.38)", "conduction_bottom_at": "zone-boundary point k = (0.5, 0.5, 0.5)", "least_direct_gap_eV": 1.99, "least_direct_gap_at": "near k = (0.21, 0.48, 0.46)", "band_gap_with_spin_orbit_eV": 1.93}, "ground_state": {"method": "r²SCAN", "program": "dft", "energy_above_hull_meV_per_atom": 67, "band_gap_eV": 1.33, "magnetic_order": "none"}, "notes_on_the_results": {"notes": ["The gap with spin–orbit coupling is HSE06's, less the 0.01 eV that the coupling takes from the gap in r²SCAN on this structure."]}, "run_times": {"this_property": ["HSE06 single point with band energies (6 atoms, 140 k-points, bands at 10 k-points): 23 s on 16 vCPUs (AMD EPYC).", "r²SCAN+SOC single point with band energies (6 atoms, 72 k-points, with a search for the band edges over many further k-points): 5 s on 16 vCPUs (AMD EPYC).", "Together these used 7.5 vCPU-minutes.", "Of these, the runs added for a study of the band edges with spin–orbit coupling (methods run: r²SCAN+SOC) used 80 vCPU-seconds.", "A calculation may also rest on runs that weren't added for it."]}}